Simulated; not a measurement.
{"formula": "AgBiMo4O14", "space_group": "I4", "property": "band gap", "method": {"name": "HSE06, without phonons or spin–orbit coupling, but for the values that name the coupling", "program": "dft"}, "notes": ["HSE06's band edges were sought on its k-mesh, at points where the ground state's bands lie at or near their edges, and where its own levels pointed to a narrower gap. So a place that symmetry doesn't fix is usually taken from those bands, and is only rough.", "The change that spin–orbit coupling makes to the gap is from HSE06 made self-consistent with it.", "Coordinates of k are in the reciprocal axes of the conventional cell."], "values": {"band_gap_eV": 4.01, "gap_type": "indirect, but nearly direct", "valence_top_at": "zone-boundary point k = (0.5, 0, 0.5)", "conduction_bottom_at": "near k = (0, 0, 0.64)", "least_direct_gap_eV": 4.03, "least_direct_gap_at": "near k = (0, 0, 0.64)", "band_gap_with_spin_orbit_eV": 3.64, "gap_type_with_spin_orbit": "direct, or nearly so", "least_direct_gap_with_spin_orbit_eV": 3.64}, "structure": {"cell": {"a": 8.939, "c": 8.26}, "sites": [["Ag", "2a", 0, 0, 0.0025], ["Bi", "2a", 0, 0, 0.4089], ["Mo", "8c", 0.1226, 0.3333, 0.7178], ["O", "4b", 0, 0.5, 0.1828], ["O", "8c", 0.0656, 0.2449, 0.8917], ["O", "8c", 0.1039, 0.2095, 0.5556], ["O", "8c", 0.1097, 0.8091, 0.2365]], "relaxed_in": "r²SCAN", "starting_structure": "a calculated one from the Open Quantum Materials Database"}, "ground_state": {"method": "r²SCAN", "program": "dft", "energy_above_hull_meV_per_atom": 45, "band_gap_eV": 2.82, "band_gap_with_spin_orbit_eV": 2.49, "magnetic_order": "none"}, "notes_on_the_results": {"on_the_method": {"known_error": "In our tests on 35 oxides of early transition metals to which it gave over 4 eV, HSE06's gap was always wider than the measured one, mostly an edge of absorption, by 1.0 eV on average."}}, "run_times": {"this_property": ["HSE06 single point with band energies, 2 runs (20 atoms): 38 s (16 k-points, bands at 4 k-points) and 54 s (3×3×3 k-mesh, bands at 5 k-points) on 16 vCPUs (AMD EPYC).", "HSE06+SOC single point with band energies (20 atoms, 16 k-points, bands at 4 k-points): 3.5 min on 32 vCPUs (AMD EPYC).", "Together these used 2.3 vCPU-hours."]}}